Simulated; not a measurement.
{"formula": "TiNb2Pd", "space_group": "P4mm", "property": "plasma frequency and Fermi velocity", "method": {"name": "r²SCAN", "program": "The DFT code and BoltzTraP2 26.3.1", "known_error": "In our tests on 28 metals, its plasma frequencies missed the measured ones by 13% in the median and were mostly too high, most of all in the magnets Fe and FeSn, at 1.7 and 2.6 times the measured."}, "notes": ["BoltzTraP2 interpolated the bands from 664 irreducible k-points. The sums over the Fermi surface are at 300 K, without spin–orbit coupling. The plasma frequency is Drude's, unscreened. All electrons are taken to have one mean free path λ, which isn't calculated. Correlations that make electrons heavier are left out."], "structure": {"cell": {"a": 3.263, "c": 6.34}, "sites": [["Ti", "1a", 0, 0, 0], ["Nb", "1a", 0, 0, 0.4898], ["Nb", "1b", 0.5, 0.5, 0.2459], ["Pd", "1b", 0.5, 0.5, 0.7535]], "relaxed_in": "r²SCAN", "starting_structure": "a calculated one from the Alexandria database"}, "values": {"plasma_frequency_eV": 4.41, "rms_fermi_velocity_1e5_m_per_s": 3.99, "resistivity_times_mean_free_path_1e-16_ohm_m2": 10.8, "lowest_plasma_frequency_eV": 3.37, "highest_plasma_frequency_eV": 4.85, "resistivity_times_mean_free_path_along_best_axis_1e-16_ohm_m2": 9.11, "resistivity_times_mean_free_path_along_worst_axis_1e-16_ohm_m2": 17.0}, "ground_state": {"method": "r²SCAN", "program": "dft", "energy_above_hull_meV_per_atom": 63, "magnetic_order": "none"}, "notes_on_the_results": {"notes": ["The plasma frequency is 4.85 eV in the ab plane and 3.37 along c, with a root mean square of 4.41. On their own k-mesh, these sums have 0.79 states per eV and atom at the Fermi level.", "The resistivity times λ is 9.11 × 10⁻¹⁶ Ω m² in the ab plane and 17.0 along c, with a harmonic mean of 10.8."]}, "run_times": {"this_property": ["r²SCAN single point with band energies, 5 runs (4 atoms, 648 k-points): from 17 s (bands at 264 k-points) to 23 s (bands at 664 k-points) on 4 vCPUs (Intel Xeon), summing to 1.7 min.", "BoltzTraP2, band interpolation and Boltzmann transport, 3 runs (4 atoms, 5 bands): from 6 s (264 irreducible k-points) to 7 s (664 irreducible k-points) on 4 vCPUs (AMD EPYC), summing to 20 s.", "Together these used 8.1 vCPU-minutes."]}}